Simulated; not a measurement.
{"formula": "P2Se", "space_group": "C2/m", "property": "band gap", "method": {"name": "HSE06, without phonons or spin–orbit coupling, but for the values that name the coupling", "program": "dft", "known_error": "In our tests on 150 semiconductors to which it gave 1 to 4 eV, HSE06 missed the measured gap by 0.3 eV on average, and was up to about 1 eV too narrow in ionic ones."}, "notes": ["HSE06's band edges were sought on its k-mesh, at points where the ground state's bands lie at or near their edges, and where its own levels pointed to a narrower gap. So a place that symmetry doesn't fix is usually taken from those bands, and is only rough.", "Coordinates of k are in the reciprocal axes of the conventional cell."], "values": {"band_gap_eV": 1.08, "gap_type": "indirect", "valence_top_at": "zone-boundary point k = (1, 0, −0.5)", "conduction_bottom_at": "near k = (0.61, 0.38, −0.37)", "least_direct_gap_eV": 1.22, "least_direct_gap_at": "zone-boundary point k = (1, 0, −0.5)", "band_gap_with_spin_orbit_eV": 1.08}, "structure": {"cell": {"a": 10.703, "b": 3.313, "c": 8.697, "beta": 95.6}, "sites": [["P", "4i", 0.0939, 0, 0.1853], ["P", "4i", 0.2795, 0, 0.0848], ["Se", "4i", 0.3602, 0, 0.6351]], "relaxed_in": "r²SCAN+rVV10", "starting_structure": "a calculated one from the Alexandria database"}, "ground_state": {"method": "r²SCAN+rVV10", "program": "dft", "energy_above_hull_meV_per_atom": 91, "band_gap_eV": 0.59, "magnetic_order": "none"}, "notes_on_the_results": {"notes": ["Spin–orbit coupling doesn't change the gap in r²SCAN on this structure, and so is taken not to change HSE06's.", "The remaining notes are on the crystal's structure and ground state.", "The crystal's relaxation began in space group P-1 with 6 atoms in the primitive cell, and ended within 0.03 Å of the higher symmetry of space group C2/m."]}, "run_times": {"this_property": ["HSE06 single point with band energies (6 atoms, 120 k-points, bands at 7 k-points): 21 s on 16 vCPUs (Intel Xeon).", "r²SCAN single point, 2 runs (6 atoms): 9 s (80 k-points) and 21 s (264 k-points) on 4 vCPUs (Intel Xeon).", "r²SCAN single point with band energies (6 atoms, 160 k-points, bands at 419 k-points): 15 s on 16 vCPUs (Intel Xeon).", "r²SCAN single point with band energies, 2 runs (6 atoms, 160 k-points): 14 s (bands at 68 k-points) and 14 s (bands at 30 k-points) on 4 vCPUs (Intel Xeon).", "r²SCAN+SOC single point with band energies (6 atoms, 112 k-points, with a search for the band edges over many further k-points): 18 s on 16 vCPUs (Intel Xeon).", "Together these used 18 vCPU-minutes.", "Of these, the runs added for a study of the band edges with spin–orbit coupling (methods run: r²SCAN, r²SCAN+SOC) used 13 vCPU-minutes.", "A calculation may also rest on runs that weren't added for it."]}}